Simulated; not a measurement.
{"formula": "TaSi2", "space_group": "P6_222", "property": "barrier to an atom's migration", "of": {"atom": "Si", "mechanism": "vacancy", "path": "the easiest that leads in all three directions"}, "method": {"name": "r²SCAN in a supercell, on paths from nudged elastic bands in the learned potential PET-MAD", "program": "The DFT code, with UPET 0.3.1 and ASE 3.30 for the paths", "known_error": "For vacancies in eight pure metals in our tests, plain r²SCAN missed measured barriers by 0.12 eV on average."}, "notes": ["The barrier is the least energy, above the lowest form of one isolated vacancy, at which the hops that were found join into one network in three directions. The energy to make the vacancy, its binding to other defects, and zero-point motion are left out.", "The supercell has 72 atoms and repeats every 9.6 Å, with the crystal's lattice held. The vacancy is neutral, since the crystal is a metal.", "The potential's own values and the size corrections come from structures that the learned potential PET-MAD relaxed and DFT didn't. The potential was trained on r²SCAN.", "Each energy has its own size correction, for the strain between the defect and its periodic copies, which the potential finds in a cell of 216 atoms.", "Fixed settings of the search for hops, unless a run says otherwise: BFGS relaxes the defect's forms to 0.015 eV/Å or for 150 steps, whichever comes first. A band starts with 5 to 9 images between its ends, and has springs of 1 eV/Å² and the improved tangent. FIRE moves it to 0.3 eV/Å or for 25 steps, and then, with its top image climbing and looser limits for the others, to 0.04 eV/Å or for 80 steps. A band that passes a resting place is split there. A top image that hasn't settled is then moved on its own, by BFGS. A hop is given up if its ends relax to other places, if over 0.12 eV/Å is left on its top image, or if an atom jumps over 2.2 Å between images. In a larger cell BFGS relaxes each form and saddle to 0.01 eV/Å or for 110 steps, with a saddle kept from moving along its band. Any band still running 120 minutes into the search is stopped, and so is any relaxation at 180 minutes.", "Fixed settings of DFT's correction of a hop: it takes up to 10 quasi-Newton steps, which start from the potential's force constants and move no atom over 0.2 Å. They end once the next is predicted to change the energy by under 0.02 eV, or 0.06 after the last that is allowed, and that change is added. A saddle whose first forces reach 0.15 eV/Å (rms) is also tested by a step off it.", "The values leave out spin–orbit coupling."], "caution": "Some of these results are doubtful; see the notes after them.", "values": {"barrier_in_all_three_directions_eV": 0.93, "hops_calculated_in_DFT": [{"between": "two Si sites", "length_Å": 2.55, "direction": "along ⟨1 −1 2⟩", "saddle_above_the_lowest_form_eV": 0.93}], "neighbours_of_the_moving_atom": {"at_the_limiting_saddle": "2 Ta at 2.45 Å and 4 Si at 2.54 to 2.75 Å", "nearest_other_atom_there": "Ta at 3.27 Å", "nearest_Ta_there_had_they_not_moved": "2.34 Å", "nearest_Ta_when_it_is_on_its_lattice_site": "5 at 2.60 to 2.83 Å"}, "size_correction_in_the_barrier_eV": 0.01, "by_the_learned_potential_alone": {"barrier_in_all_three_directions_eV": 0.67, "energies_along_the_limiting_hop_without_size_correction_eV": [0.01, 0.27, 0.59, 0.66, 0.61, 0.3, 0.0], "limiting_hop_bows_by_Å": 0.2}}, "structure": {"cell": {"a": 4.78, "c": 6.555}, "sites": [["Ta", "3c", 0.5, 0, 0], ["Si", "6i", 0.1583, 0.3166, 0]], "relaxed_in": "r²SCAN", "starting_structure": "a calculated one from the Materials Project"}, "ground_state": {"method": "r²SCAN", "program": "dft", "energy_above_hull_meV_per_atom": 0, "magnetic_order": "none"}, "notes_on_the_results": {"notes": ["The path also needs 1 other kind of hop, with a lower saddle, which this calculation left to the potential. Only hops between Si's own sites were tried, though in an alloy a path through another element's may be lower.", "On the potential's vacancy and saddle, r²SCAN found forces of 0.12 eV/Å (rms). Relaxing them in r²SCAN moved atoms by up to 0.23 Å. That took 1 step for the vacancy and 3 steps for the saddle.", "The easiest path, which crosses the crystal along a, or along a like direction in a separate row, takes 0.50 eV, by a calculation that rests partly on structures which only the potential relaxed.", "In the supercell the potential has 0.33 eV for the saddle that limits its own easiest path, and on the same structures, with no atom moved, a second potential, PET-OMat, has 0.51 eV.", "The search follows a limited number of forms and hops, and can miss a lower path. Of 5 candidate hops, 3 were followed to a saddle."]}, "run_times": {"this_property": ["The learned potential PET-MAD, relaxations and nudged elastic bands for a vacancy's hops (71 atoms, at least 3 paths, minima and saddles relaxed again with 215 atoms): 3.0 min on 16 vCPUs (AMD EPYC).", "The learned potential PET-MAD, finite-difference Hessian to precondition DFT's steps, 2 runs (71 atoms): 58 to 89 s each on 4 vCPUs.", "r²SCAN single point, 6 runs (71 atoms, 100 k-points): 2.9 to 8.5 min each on 16 vCPUs, summing to 35 min.", "Together these used 10 vCPU-hours."]}}